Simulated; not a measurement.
{"formula": "EuAmZrTiO6", "space_group": "F-43m", "property": "a calculation that gave no result", "of": {"calculation": "a hybrid functional", "settings": {"hybrid": "HSE06"}}, "method": {"name": "a hybrid functional, for the crystal as relaxed in r²SCAN+U (U = 1.4 eV on Ti)", "program": "dft"}, "notes": ["The remaining notes are on the crystal's structure and ground state.", "Nearly all the compounds of Am from which the hull is built are copies of like elements' compounds, so a missing competing phase is likelier than usual.", "r²SCAN can make the volume of a compound of divalent Eu 5% too small.", "A partly filled 5f shell has several states in r²SCAN, and a calculation can end in one that is up to 0.1 eV per atom above the lowest, with another gap and another ranking of the magnetic orders. In our tests against measurement, r²SCAN bound trivalent americium too weakly, by about 0.8 eV for each Am atom, and tetravalent by 0.4. So it can make americium divalent where it really isn't.", "The ground state's moments on americium are the spins alone, without the orbital moments that spin–orbit coupling brings. In trivalent americium, the usual kind, the orbital moment cancels the spin, so americium may really have no moment.", "r²SCAN+U can choose the wrong magnetic order, or give one to a crystal that really has none."], "caution": "The crystal's structure or ground state is in some doubt; see the notes after the results.", "structure": {"cell": {"a": 8.047}, "sites": [["Eu", "4a", 0, 0, 0], ["Am", "4b", 0.5, 0.5, 0.5], ["Zr", "4c", 0.25, 0.25, 0.25], ["Ti", "4d", 0.75, 0.75, 0.75], ["O", "24g", 0.507, 0.25, 0.25]], "relaxed_in": "r²SCAN+U (U = 1.4 eV on Ti)", "starting_structure": "a guess, made by putting other elements into another crystal's structure, with its cell estimated from like compounds, by learned potentials and a fit to DFT's volumes"}, "ground_state": {"method": "r²SCAN+U", "program": "dft", "energy_above_hull_meV_per_atom": 62, "magnetic_order": "ferromagnetic"}, "notes_on_the_results": {"notes": ["The electrons settled in different states in two runs of HSE06.", "The remaining notes are on the crystal's structure and ground state.", "r²SCAN puts europium's filled 4f states too high, which often closes a gap, and then makes its magnetic order unreliable. In that functional the crystal's electrons nearly fill whole bands, so the real one may well be a semiconductor. r²SCAN puts the filled 5f levels of americium too high and the empty ones too low, which can close a gap, and then makes its magnetic order unreliable.", "Spin–orbit coupling takes the ground state's density of states at the Fermi level from 0.12 to 0.19 per eV per atom."]}, "run_times": {"this_calculation": ["HSE06 single point with band energies, 2 runs (10 atoms, 5×5×5 k-mesh, bands at 6 k-points, spin-polarised): 2.9 to 3.0 min each on 16 vCPUs (AMD EPYC).", "PBEsol+U single point, 2 runs (10 atoms, 3×3×3 k-mesh, spin-polarised): 10 to 34 s each on 4 vCPUs (Intel Xeon).", "HSE06 single point (10 atoms, 5×5×5 k-mesh, spin-polarised): 57 s on 16 vCPUs (Intel Xeon).", "Together these used 1.9 vCPU-hours."]}}